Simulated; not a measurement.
{"formula": "MgNiIr2", "space_group": "Cm", "property": "optical response and colour of a metal", "method": {"name": "r²SCAN", "program": "dft", "known_error": "In our tests on 21 metals, its reflectance near 633 nm missed the measured one by 4 percentage points in the median, but by 19 to 28 in copper, TiN and AuAl₂, and in an earlier test by 38 in VN."}, "notes": ["The spectrum is that of independent particles, without local fields or spin–orbit coupling. The free electrons' damping isn't calculated, but taken as 0.1 eV. The transitions between bands are smeared by 0.1 eV, and their lifetimes, which would smooth peaks and dips, are left out.", "A reflectance is a flat surface's at normal incidence, and the colour is that of its mirror reflection in daylight. They and ε are means over polarisations. The film is free-standing and has that mean ε, and the sunlight is AM1.5G. The sphere is far smaller than the wavelength, and a value for a range is a mean over photon energy.", "The lowest plasmon is taken as the first energy at which ε₁ rises through zero with an ε₂ under 2, or under 5 if that zero is sharp."], "values": {"unscreened_plasma_energy_of_free_electrons_eV": 4.46, "least_unscreened_plasma_energy_over_polarisations_eV": 3.32, "polarisation_of_plasmon_and_onset": "in the direction in which the crystal conducts best", "lowest_plasmon_eV": null, "interband_onset_eV": null, "reflectance_percent": {"450 nm": 58, "550 nm": 63, "633 nm": 65, "650 nm": 65}, "permittivity_at_633_nm": {"ε1": -7.2, "ε2": 30}, "interband_ε2": {"0.5 eV": 121, "0.75 eV": 78, "1 eV": 48, "1.25 eV": 36, "1.5 eV": 36, "2 eV": 29, "3 eV": 16, "5 eV": 6.4}, "plasmonic_quality_−ε1/ε2_at_633_nm": 0.24, "colour_CIELAB": {"L*": 83, "a*": 1, "b*": 5, "C*": 5}, "sunlight_absorbed_by_an_opaque_piece_percent": 34, "daylight_through_a_10_nm_film_percent": 18, "width_of_hyperbolic_range_eV": 0.0, "absorption_of_a_small_sphere_in_water_um2_per_um3": {"400 to 700 nm": 13, "700 to 1350 nm": 3.7}, "mean_interband_ε2_from_800_to_2500_nm": 59}, "structure": {"cell": {"a": 8.986, "b": 2.753, "c": 4.531, "beta": 100.87}, "sites": [["Mg", "2a", 0, 0, 0], ["Ni", "2a", 0.2451, 0, 0.7859], ["Ir", "2a", 0.503, 0, 0.5027], ["Ir", "2a", 0.7586, 0, 0.3121]], "relaxed_in": "r²SCAN", "starting_structure": "a calculated one from the Alexandria database"}, "ground_state": {"method": "r²SCAN", "program": "dft", "energy_above_hull_meV_per_atom": 110, "magnetic_order": "none"}, "notes_on_the_results": {"notes": ["The free electrons' plasma energy is 4.46 eV (5.8 along b, 3.9 at 38° from c and 3.3 at 48° from a). The plasmon is given for light polarised in the direction in which the crystal conducts best. That polarisation's ε₁ first rises through zero at 13.27 eV, but with an ε₂ of 2.2 that is too damped to count as a plasmon. With such a loss a zero counts only if its width is under a fifth of its energy, and this one's width is more than that energy. That polarisation has no plasmon up to 24 eV.", "Up to 8 eV, the mean ε₂ of the transitions between bands has a local peak of 123 at 0.5 eV. For light polarised in the direction in which the crystal conducts best, the ε₂ of the transitions between bands is already over 1 at 0.3 eV, the lowest energy that is looked at, so no onset is given.", "At 633 nm, by axis, ε is −15 + 25i along b, −4.8 + 35i at 37° from a and −2.2 + 31i at 48° from c. Depending on the polarisation, the reflectance runs from 59 to 70%, a contrast of 11 points.", "The absorption of a small sphere of it in water has no strong, clear peak between 0.5 and 5 eV, but rises to 82 μm² per μm³ by 5 eV. The sphere's plasmon needs ε₁ near −3.5 and a small ε₂.", "From 1.23 eV to 1.88 eV, ε₁ is negative for one polarisation and positive for another, and that is the widest of several such stretches. But to count as hyperbolic it has to be larger in size than ε₂ in both, and no such range is 0.05 eV wide. Within that stretch it comes nearest at 1.40 eV, where ε is −17 + 36i along b and 8.6 + 38i at 5° from a."]}, "run_times": {"this_property": ["r²SCAN single point with independent-particle optics (4 atoms, 1,024 k-points, 65 bands, k·p interpolation between the k-points): 2.3 min on 4 vCPUs (Intel Xeon)."]}}